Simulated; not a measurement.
{"formula": "V2Mn2Ga", "space_group": "Pm", "property": "relaxed structure and formation energy", "method": {"name": "r²SCAN", "program": "dft", "known_error": "On magnetic metals in our tests, it missed measured formation enthalpies by 0.08 eV per atom and volumes by 2% on average. Its competing phases and elements may have used any of our builds. Put on one zero, their energies agreed within 0.13 meV per atom in nine of ten, but about one magnetic run in fifty ended in another state."}, "notes": ["A learned potential took the relaxation's first steps, and DFT finished it. No distortion of lower symmetry was looked for, except any that an order of spins or orbitals brings, so the crystal may be unstable against one.", "The hull is built from a list of measured and predicted phases of these elements, in the same method. Most of those were relaxed by a learned potential and then loosely by DFT, which in a few left the potential's cell as it was.", "In our tests the cohesive energies of 22 transition metals missed by 0.4 eV per atom on average, and a compound carries its elements' errors in proportion.", "The states at the Fermi level are averaged over about 0.1 eV.", "A label such as V1 counts that element's sites, in the structure's order.", "The formation energy is relative to bcc V, antiferromagnetic δ-Mn (lower in r²SCAN than its usual form) and α-Ga.", "Our list of phases has no other structure of this formula, so none was compared.", "r²SCAN can give a metal moments that are too large, or that the real one lacks, and can choose the wrong order.", "r²SCAN's large moments on V or Mn made several metals' volumes over 5% too large in our tests."], "values": {"formation_energy_eV_per_atom": -0.256, "energy_above_hull_meV_per_atom": 32, "cohesive_energy_eV_per_atom": 3.98, "band_gap_eV": 0.0, "states_at_fermi_level_per_eV_per_atom": 0.38, "unenhanced_sommerfeld_coefficient_mJ_per_K2_per_mol_of_atoms": 0.91, "density_g_per_cm3": 6.88, "volume_Å3_per_atom": 13.59, "magnetic_order": "antiferromagnetic", "kind_of_order_is_decided_in_this_method": true, "net_moment_μB_per_formula_unit": 0.0, "dimensions_of_bonding": 3, "is_polar": true, "nearest_neighbours_Å": {"V–Mn": 2.52, "V–V": 2.55, "V–Ga": 2.59, "Mn–Ga": 2.6}, "neighbours": {"V1": "5 V (1 at 2.55, 2 at 2.62 and 2 at 3.01 Å), 7 Mn (4 at 2.55 to 2.61 and 3 at 3.04 to 3.08 Å) and 2 Ga at 2.59 and 2.92 Å", "V2": "3 V (1 at 2.55 and 2 at 3.04 Å), 7 Mn (4 at 2.55 to 2.59 and 3 at 3.04 to 3.09 Å) and 4 Ga (2 at 2.65, 1 at 2.70 and 1 at 2.93 Å)", "V3": "6 Mn at 2.52 to 2.61 Å, 6 V (1 at 2.64 and 5 at 3.01 to 3.06 Å) and 2 Ga at 2.66 and 2.86 Å", "V4": "7 Mn at 2.54 to 3.10 Å, 4 V (2 at 2.62, 1 at 2.64 and 1 at 3.06 Å) and 3 Ga (1 at 2.63 and 2 at 2.90 Å)", "Mn1": "7 V (6 at 2.59 to 2.63 and 1 at 3.08 Å), 3 Ga (1 at 2.60 and 2 at 2.96 Å) and 4 Mn (1 at 2.67, 1 at 2.86 and 2 at 3.03 Å)", "Mn2": "7 V (4 at 2.52 to 2.61 and 3 at 3.09 to 3.10 Å), 3 Ga (2 at 2.61 and 1 at 2.70 Å) and 4 Mn (1 at 2.67, 1 at 2.86 and 2 at 3.00 Å)", "Mn3": "7 V (4 at 2.54 to 2.59 and 3 at 2.94 to 3.04 Å), 3 Ga (2 at 2.61 and 1 at 2.72 Å) and 4 Mn (1 at 2.64 and 3 at 3.03 Å)", "Mn4": "6 V (3 at 2.55, 1 at 2.56 and 2 at 3.04 Å), 4 Ga (2 at 2.61, 1 at 2.63 and 1 at 3.00 Å) and 4 Mn (1 at 2.64, 2 at 3.00 and 1 at 3.03 Å)", "Ga1": "6 V at 2.59 to 2.93 Å, 6 Mn (1 at 2.60, 4 at 2.61 and 1 at 2.70 Å) and 2 Ga at 3.12 Å", "Ga2": "7 Mn at 2.61 to 3.00 Å, 5 V at 2.63 to 2.86 Å and 2 Ga at 3.12 Å"}, "lowest_mixture_of_other_formulas": [{"formula": "Mn2VGa", "space_group": "Fm-3m", "share_of_atoms": 0.5, "formation_energy_eV_per_atom": -0.311, "structure_is_from": "the Materials Project"}, {"formula": "V5Mn6Ga", "space_group": "Immm", "share_of_atoms": 0.3, "formation_energy_eV_per_atom": -0.256, "structure_is_from": "Alexandria"}, {"formula": "V3Ga", "space_group": "Fm-3m", "share_of_atoms": 0.2, "formation_energy_eV_per_atom": -0.278, "structure_is_from": "our own calculations"}], "energy_above_that_mixture_meV_per_atom": 32}, "structure": {"cell": {"a": 4.966, "b": 4.248, "c": 6.61, "beta": 102.86}, "sites": [["V", "1a", 0, 0, 0], ["V", "1a", 0.179, 0, 0.3924], ["V", "1b", 0.0737, 0.5, 0.6952], ["V", "1b", 0.6867, 0.5, 0.9113], ["Mn", "1a", 0.3804, 0, 0.7884], ["Mn", "1a", 0.8024, 0, 0.5999], ["Mn", "1b", 0.285, 0.5, 0.091], ["Mn", "1b", 0.8931, 0.5, 0.3024], ["Ga", "1a", 0.5915, 0, 0.1858], ["Ga", "1b", 0.4952, 0.5, 0.5077]], "relaxed_in": "r²SCAN", "before_relaxation": {"source": "a calculated one from the Alexandria database", "space_group": "Pm", "cell": {"a": 4.848, "b": 4.1, "c": 6.405, "beta": 103.54}, "sites": [["V", "1a", 0, 0, 0], ["V", "1a", 0.1564, 0, 0.4057], ["V", "1b", 0.0632, 0.5, 0.7052], ["V", "1b", 0.6643, 0.5, 0.9237], ["Mn", "1a", 0.3859, 0, 0.7926], ["Mn", "1a", 0.7892, 0, 0.619], ["Mn", "1b", 0.2672, 0.5, 0.088], ["Mn", "1b", 0.8996, 0.5, 0.3112], ["Ga", "1a", 0.5838, 0, 0.1998], ["Ga", "1b", 0.4854, 0.5, 0.5061]]}}, "run_times": {"relaxation_and_ground_state": ["The learned potential PET-OMat, first guess at the structure, which DFT may not use (10 atoms): 8 s on 4 vCPUs (Intel Xeon).", "r²SCAN single point (10 atoms, 72 k-points, spin-polarised): 51 s on 4 vCPUs (AMD EPYC).", "r²SCAN relaxation, 3 runs (spin-polarised): from 36 s (10 atoms, 280 k-points, 8 steps) to 59 s (20 atoms, 140 k-points, 6 steps) on 16 vCPUs, summing to 2.4 min.", "r²SCAN single point, 57 runs (spin-polarised): from 9 s (10 atoms, 324 k-points, light settings) to 68 s (20 atoms, 320 k-points) on 16 vCPUs, summing to 27 min.", "r²SCAN single point with band energies (20 atoms, 320 k-points, bands at 252 k-points, spin-polarised): 96 s on 16 vCPUs (AMD EPYC).", "Together these used 8.3 vCPU-hours."]}}